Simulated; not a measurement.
{"formula": "NiCr2TiO6", "space_group": "R3", "property": "lattice thermal conductivity", "of": {"temperature_K": 300}, "method": {"name": "the phonons' Boltzmann equation with three-phonon, four-phonon and isotope scattering but none by spins, and wave-like tunnelling between branches, on forces from r²SCAN+U", "program": "The DFT code, phono3py 4.13 and FourPhonon 1.3, with our own scripts for the force constants", "known_error": "In our test of r²SCAN near 300 K on 44 crystals that are bonded in three dimensions, it lay typically 13% above single crystals' measured values and 50% above polycrystals', and one in ten was off by a factor of 2. None of those was a metal or a magnet, or held hydrogen."}, "notes": ["The conductivity is a mean over directions, for the perfect lattice as it is at 0 K, whether or not that survives to this temperature.", "The force constants were fitted to the forces in 142 randomly displaced supercells, with Born charges found by perturbation theory with PBEsol+U, on the crystal as relaxed in that, with a U of 2.8 eV on Cr and 6.2 eV on Ni.", "The forces are those of the ferrimagnetic state that was calculated, at 0 K. Heat that the spins carry is left out, and so is their scattering of phonons. That scattering would lower the lattice's part, above all where the spins are disordered. In our test at 300 K, MnF₂, MnO and MnTe, and NiO and Fe₂O₃ with a U, came out at 0.7 to 1.4 times their measured conductivities, but Cr₂O₃ at 3.4 times.", "The strongest bonds set the cubic forces' share, which says little of a loosely held atom.", "The carriers' medians are weighted by the heat that each mode carries, and that of the free path needn't be the product of the other two. These medians follow whichever modes still carry the heat, so more scattering can raise them.", "Branches are counted from the lowest at each wavevector.", "The phonons' mesh has 1,089 wavevectors, and a listed mode's share of the heat is that of all its equivalent wavevectors together. The modes nearest Γ also stand for the longer waves that the mesh misses, so their shares, and those of the lowest frequencies, depend on the mesh.", "Tunnelling between branches is in the conductivity, and is left out of the shares of the heat and of the medians.", "The grains' walls are taken to scatter every phonon.", "The crystal is taken as perfectly ordered, and any mixing of its elements on one kind of site, as in a solid solution, would usually lower the conductivity, and greatly if their masses differ widely.", "An element's sites are numbered in the order in which the structure lists them.", "The heat capacity and the diffusivity too are the vibrations' alone.", "Wavevectors q are in the reciprocal axes of the conventional cell.", "The remaining notes are on the crystal's structure and ground state.", "In our tests on oxides, the gap in r²SCAN with a U missed measured ones by 0.5 eV on average, and was about as often too wide as too narrow.", "r²SCAN+U can choose the wrong magnetic order, or give one to a crystal that really has none."], "values": {"conductivity_W_per_m_K": 20, "conductivity_by_axis_W_per_m_K": {"a": 20, "b": 20, "c": 20}, "isotopically_pure_conductivity_W_per_m_K": 20, "conductivity_in_100_nm_grains_W_per_m_K": 10, "frequency_below_which_heat_is_carried_in_100_nm_grains_cm-1": {"50%": 128, "90%": 258}, "percent_of_heat_by_the_lowest_three_branches_in_100_nm_grains": 77, "lattice_thermal_diffusivity_mm2_per_s": 6.6, "isochoric_heat_capacity_MJ_per_m3_K": 3.06, "heat_carriers": {"median_free_path_nm": 89, "median_speed_km_per_s": 4.3, "median_lifetime_ps": 17, "percent_of_heat_capacity_that_carries_half_the_heat": 0.68}, "frequency_below_which_heat_is_carried_cm-1": {"50%": 88, "90%": 204}, "percent_of_heat_by_frequency_cm-1": {"0 to 50": 18, "50 to 100": 37, "100 to 150": 24, "150 to 200": 11, "200 to 250": 4, "250 to 300": 3, "over 300": 3}, "percent_of_heat_by_branch": {"1": 38, "2": 22, "3": 27, "4": 2, "5": 1, "6": 2, "7 to 30": 8}, "modes_that_carry_the_most_heat": [{"branch": 3, "at": "q = (1/11, 0, 0)", "equivalent_wavevectors": 6, "frequency_cm-1": 59, "speed_km_per_s": 8.3, "lifetime_ps": 61, "percent_of_heat": 8.0}, {"branch": 1, "at": "q = (1/11, 0, 0)", "equivalent_wavevectors": 6, "frequency_cm-1": 31, "speed_km_per_s": 4.5, "lifetime_ps": 120, "percent_of_heat": 4.7}, {"branch": 1, "at": "q = (1/11, 0, 1/3)", "equivalent_wavevectors": 6, "frequency_cm-1": 46, "speed_km_per_s": 4.3, "lifetime_ps": 120, "percent_of_heat": 4.2}, {"branch": 1, "at": "q = (0, 1/11, 1/3)", "equivalent_wavevectors": 6, "frequency_cm-1": 46, "speed_km_per_s": 4.3, "lifetime_ps": 99, "percent_of_heat": 3.5}, {"branch": 3, "at": "q = (0, 0, 1/3)", "equivalent_wavevectors": 2, "frequency_cm-1": 63, "speed_km_per_s": 7.6, "lifetime_ps": 68, "percent_of_heat": 3.4}, {"branch": 2, "at": "q = (0, 1/11, 1/3)", "equivalent_wavevectors": 6, "frequency_cm-1": 50, "speed_km_per_s": 4.5, "lifetime_ps": 57, "percent_of_heat": 2.2}, {"branch": 2, "at": "q = (1/11, 0, 0)", "equivalent_wavevectors": 6, "frequency_cm-1": 34, "speed_km_per_s": 4.7, "lifetime_ps": 50, "percent_of_heat": 2.1}, {"branch": 3, "at": "q = (1/11, 0, 1/3)", "equivalent_wavevectors": 6, "frequency_cm-1": 88, "speed_km_per_s": 7.9, "lifetime_ps": 17, "percent_of_heat": 2.0}], "heat_capacity_weighted_anharmonic_linewidth_percent_of_frequency": 0.97, "cubic_forces_at_classical_thermal_displacements_percent_of_harmonic": 14, "four_phonon_percent_of_heat_carrying_phonons_scattering": 3, "tunnelling_percent_of_conductivity": 1}, "structure": {"cell": {"a": 5.01, "c": 13.675}, "sites": [["Ni", "3a", 0, 0, 0], ["Cr", "3a", 0, 0, 0.2029], ["Cr", "3a", 0, 0, 0.6997], ["Ti", "3a", 0, 0, 0.4987], ["O", "9b", 0.0013, 0.3136, 0.1072], ["O", "9b", 0.0416, 0.6777, 0.2697]], "relaxed_in": "r²SCAN+U (U = 2.4 eV on Ni, 1 eV on Cr and 1.4 eV on Ti)", "starting_structure": "a calculated one from the Alexandria database"}, "ground_state": {"method": "r²SCAN+U", "program": "dft", "energy_above_hull_meV_per_atom": 16, "magnetic_order": "ferrimagnetic"}, "notes_on_the_results": {"notes": ["The conductivity would be 3% higher without four-phonon scattering, and unchanged in the relaxation-time approximation.", "Our own correction for the longest sound waves, which phono3py's mesh samples poorly, gives 14% of the conductivity.", "By the fitted force constants, the lowest optical mode at Γ is 209 cm⁻¹, moving the atoms mostly along c, with 58% of its kinetic energy on Ni, 23% on Cr (18% on Cr2) and 13% on Ti; and the lowest mode of the waves that double the cell, at q = (0, 1/2, 1), is 146 cm⁻¹, with 29% of its kinetic energy on Ni, 29% on Cr (16% on Cr1 and 13% on Cr2), 22% on O (11% on O1 and 11% on O2) and 19% on Ti. A mode can be low because its atoms are heavy, so these shares needn't show which atom is held most loosely.", "A separate calculation of its harmonic spectrum, by frozen waves, found no imaginary mode at its own wavevectors."]}, "run_times": {"this_property": ["Drawing of randomly displaced supercells: 2 s on 4 vCPUs (AMD EPYC).", "r²SCAN+U single point, 114 runs (spin-polarised): from 11 s (40 atoms, 9 k-points) to 31 s (50 atoms, 12 k-points) on 16 vCPUs, summing to 33 min.", "r²SCAN+U single point, 32 runs (spin-polarised): from 15 s (30 atoms, 9 k-points) to 33 s (30 atoms, 12 k-points) on 4 vCPUs (AMD EPYC), summing to 14 min.", "PBEsol+U single point, 2 runs (10 atoms, spin-polarised): 11 s (98 k-points) and 22 s (432 k-points) on 4 vCPUs (AMD EPYC).", "PBEsol+U relaxation (10 atoms, 98 k-points, spin-polarised, 6 steps): 15 s on 4 vCPUs (AMD EPYC).", "PBEsol+U single point with band energies (10 atoms, 432 k-points, bands at 115 k-points, spin-polarised): 12 s on 16 vCPUs (AMD EPYC).", "PBEsol+U single point with band energies, 2 runs (10 atoms, 432 k-points, spin-polarised): 23 s (bands at 15 k-points) and 28 s (bands at 61 k-points) on 4 vCPUs (AMD EPYC).", "PBEsol+U DFPT permittivity and Born charges with their ground state (10 atoms, 196 k-points, further k-points of its own for the field's response, spin-polarised): 21 s on 16 vCPUs (AMD EPYC).", "phono3py and FourPhonon, phonon Boltzmann transport with three-phonon scattering and randomly sampled four-phonon processes, after a fit of force constants to given forces (10 atoms, 1,089 three-phonon q-points): 5.0 min on 16 vCPUs (AMD EPYC).", "Together these used 11 vCPU-hours."]}}